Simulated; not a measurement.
{"series": "Ions by the loss of H from MH3(NEt2), in the gas", "what_changes": "the central atom, M", "about": "These values are gathered from the members' own records, and the series may have further members that aren't given here. A pair of members is compared in the methods that have both. The methods disagree on it if two put it in opposite orders, each by more than any stated margin, and it's otherwise too close to tell if one is within that margin. Signs are counted likewise. A percentage is null where the mean size is within the margin. Agreement between methods doesn't show that they're right.", "quantities": [{"quantity": "the threshold at 0 K of dissociative attachment, with the electron on what is lost, in eV", "methods_and_checks": ["A threshold is the least energy that an electron has to bring for the parts at rest, with no barrier or resonance calculated, and a negative one means that the step gives out energy. Single points in PySCF, in a triple-zeta basis with diffuse functions (quadruple zeta for CCSD(T)), on ωB97X-D3(BJ) structures, with a shared spin–orbit shift and, unless the value is vertical, zero-point energy. A member may never have been made. Each ion has the lowest form that any start reached. Other isomers weren't searched for, and may lie lower. Thresholds of attachment aren't checked against measurements."], "members": [{"member": "e⁻ + SiH3(NEt2) → SiH2(NEt2) + H⁻", "ωB97M-V": 3.03, "PBE0-D3(BJ)": 2.97, "r²SCAN-D4": 2.88, "B2GP-PLYP-D3(BJ)": 3.17, "CCSD(T)": 3.06}, {"member": "e⁻ + GeH3(NEt2) → GeH2(NEt2) + H⁻", "ωB97M-V": 2.56, "PBE0-D3(BJ)": 2.6, "r²SCAN-D4": 2.49, "B2GP-PLYP-D3(BJ)": 2.76, "CCSD(T)": 2.66}, {"member": "e⁻ + SnH3(NEt2) → SnH2(NEt2) + H⁻", "ωB97M-V": 2.26, "PBE0-D3(BJ)": 2.27, "r²SCAN-D4": 2.13, "B2GP-PLYP-D3(BJ)": 2.41, "CCSD(T)": 2.32}], "agreement": {"margin": 0.05, "all methods": {"on_each_member's_sign": {"agree": 3, "disagree": 0}, "on_each_pair's_order": {"agree": 3, "disagree": 0}}, "PBE0-D3(BJ) against ωB97M-V": {"on_each_member's_sign": {"agree": 3, "disagree": 0}, "on_each_pair's_order": {"agree": 3, "disagree": 0}, "mean_difference": -0.00333, "mean_absolute_difference_as_percent_of_the_mean_size": 1.4, "mean_absolute_difference_in_changes_between_members_as_percent_of_their_mean_size": 13.0}, "r²SCAN-D4 against ωB97M-V": {"on_each_member's_sign": {"agree": 3, "disagree": 0}, "on_each_pair's_order": {"agree": 3, "disagree": 0}, "mean_difference": -0.117, "mean_absolute_difference_as_percent_of_the_mean_size": 4.5, "mean_absolute_difference_in_changes_between_members_as_percent_of_their_mean_size": 10.4}, "B2GP-PLYP-D3(BJ) against ωB97M-V": {"on_each_member's_sign": {"agree": 3, "disagree": 0}, "on_each_pair's_order": {"agree": 3, "disagree": 0}, "mean_difference": 0.163, "mean_absolute_difference_as_percent_of_the_mean_size": 6.2, "mean_absolute_difference_in_changes_between_members_as_percent_of_their_mean_size": 7.8}, "CCSD(T) against ωB97M-V": {"on_each_member's_sign": {"agree": 3, "disagree": 0}, "on_each_pair's_order": {"agree": 3, "disagree": 0}, "mean_difference": 0.0633, "mean_absolute_difference_as_percent_of_the_mean_size": 2.4, "mean_absolute_difference_in_changes_between_members_as_percent_of_their_mean_size": 9.1}}}, {"quantity": "the threshold at 0 K of dissociative ionisation, in eV", "methods_and_checks": ["A threshold is the least energy that an electron has to bring for the parts at rest, with no barrier or resonance calculated, and a negative one means that the step gives out energy. Single points in PySCF, in a triple-zeta basis with diffuse functions (quadruple zeta for CCSD(T)), on ωB97X-D3(BJ) structures, with a shared spin–orbit shift and, unless the value is vertical, zero-point energy. A member may never have been made. Each ion has the lowest form that any start reached. Other isomers weren't searched for, and may lie lower. The check that follows covers only the members that are marked as within it. On 16 measured thresholds of dissociative ionisation (of halomethanes, three hydrides and three carbonyls), ωB97M-V is off by a mean of 0.25 eV (2.1%), which passes the limit of 3% that was set beforehand, as do its trends."], "members": [{"member": "e⁻ + SiH3(NEt2) → SiH2(NEt2)⁺ + H + 2 e⁻", "ωB97M-V": 9.83, "PBE0-D3(BJ)": 9.77, "r²SCAN-D4": 9.8, "B2GP-PLYP-D3(BJ)": 9.72, "CCSD(T)": 9.86}, {"member": "e⁻ + GeH3(NEt2) → GeH2(NEt2)⁺ + H + 2 e⁻", "ωB97M-V": 9.62, "PBE0-D3(BJ)": 9.51, "r²SCAN-D4": 9.56, "B2GP-PLYP-D3(BJ)": 9.48, "CCSD(T)": 9.61}, {"member": "e⁻ + SnH3(NEt2) → SnH2(NEt2)⁺ + H + 2 e⁻", "ωB97M-V": 9.51, "PBE0-D3(BJ)": 9.35, "r²SCAN-D4": 9.38, "B2GP-PLYP-D3(BJ)": 9.32, "CCSD(T)": 9.46}], "agreement": {"margin": 0.05, "all methods": {"on_each_member's_sign": {"agree": 3, "disagree": 0}, "on_each_pair's_order": {"agree": 3, "disagree": 0}}, "PBE0-D3(BJ) against ωB97M-V": {"on_each_member's_sign": {"agree": 3, "disagree": 0}, "on_each_pair's_order": {"agree": 3, "disagree": 0}, "mean_difference": -0.11, "mean_absolute_difference_as_percent_of_the_mean_size": 1.1, "mean_absolute_difference_in_changes_between_members_as_percent_of_their_mean_size": 31.2}, "r²SCAN-D4 against ωB97M-V": {"on_each_member's_sign": {"agree": 3, "disagree": 0}, "on_each_pair's_order": {"agree": 3, "disagree": 0}, "mean_difference": -0.0733, "mean_absolute_difference_as_percent_of_the_mean_size": 0.8, "mean_absolute_difference_in_changes_between_members_as_percent_of_their_mean_size": 31.2}, "B2GP-PLYP-D3(BJ) against ωB97M-V": {"on_each_member's_sign": {"agree": 3, "disagree": 0}, "on_each_pair's_order": {"agree": 3, "disagree": 0}, "mean_difference": -0.147, "mean_absolute_difference_as_percent_of_the_mean_size": 1.5, "mean_absolute_difference_in_changes_between_members_as_percent_of_their_mean_size": 25.0}, "CCSD(T) against ωB97M-V": {"on_each_member's_sign": {"agree": 3, "disagree": 0}, "on_each_pair's_order": {"agree": 3, "disagree": 0}, "mean_difference": -0.01, "mean_absolute_difference_as_percent_of_the_mean_size": 0.3, "mean_absolute_difference_in_changes_between_members_as_percent_of_their_mean_size": 25.0}}}, {"quantity": "the threshold at 0 K of dissociative attachment, with the electron on what remains, in eV", "methods_and_checks": ["A threshold is the least energy that an electron has to bring for the parts at rest, with no barrier or resonance calculated, and a negative one means that the step gives out energy. Single points in PySCF, in a triple-zeta basis with diffuse functions (quadruple zeta for CCSD(T)), on ωB97X-D3(BJ) structures, with a shared spin–orbit shift and, unless the value is vertical, zero-point energy. A member may never have been made. Each ion has the lowest form that any start reached. Other isomers weren't searched for, and may lie lower. Thresholds of attachment aren't checked against measurements."], "members": [{"member": "e⁻ + SiH3(NEt2) → SiH2(NEt2)⁻ + H", "ωB97M-V": 2.61, "PBE0-D3(BJ)": 2.56, "r²SCAN-D4": 2.59, "B2GP-PLYP-D3(BJ)": 2.7, "CCSD(T)": 2.65}, {"member": "e⁻ + GeH3(NEt2) → GeH2(NEt2)⁻ + H", "ωB97M-V": 1.77, "PBE0-D3(BJ)": 1.76, "r²SCAN-D4": 1.74, "B2GP-PLYP-D3(BJ)": 1.83, "CCSD(T)": 1.83}, {"member": "e⁻ + SnH3(NEt2) → SnH2(NEt2)⁻ + H", "ωB97M-V": 1.13, "PBE0-D3(BJ)": 1.07, "r²SCAN-D4": 1.04, "B2GP-PLYP-D3(BJ)": 1.09, "CCSD(T)": 1.11}], "agreement": {"margin": 0.05, "all methods": {"on_each_member's_sign": {"agree": 3, "disagree": 0}, "on_each_pair's_order": {"agree": 3, "disagree": 0}}, "PBE0-D3(BJ) against ωB97M-V": {"on_each_member's_sign": {"agree": 3, "disagree": 0}, "on_each_pair's_order": {"agree": 3, "disagree": 0}, "mean_difference": -0.04, "mean_absolute_difference_as_percent_of_the_mean_size": 2.2, "mean_absolute_difference_in_changes_between_members_as_percent_of_their_mean_size": 3.4}, "r²SCAN-D4 against ωB97M-V": {"on_each_member's_sign": {"agree": 3, "disagree": 0}, "on_each_pair's_order": {"agree": 3, "disagree": 0}, "mean_difference": -0.0467, "mean_absolute_difference_as_percent_of_the_mean_size": 2.5, "mean_absolute_difference_in_changes_between_members_as_percent_of_their_mean_size": 4.7}, "B2GP-PLYP-D3(BJ) against ωB97M-V": {"on_each_member's_sign": {"agree": 3, "disagree": 0}, "on_each_pair's_order": {"agree": 3, "disagree": 0}, "mean_difference": 0.0367, "mean_absolute_difference_as_percent_of_the_mean_size": 3.4, "mean_absolute_difference_in_changes_between_members_as_percent_of_their_mean_size": 8.8}, "CCSD(T) against ωB97M-V": {"on_each_member's_sign": {"agree": 3, "disagree": 0}, "on_each_pair's_order": {"agree": 3, "disagree": 0}, "mean_difference": 0.0267, "mean_absolute_difference_as_percent_of_the_mean_size": 2.2, "mean_absolute_difference_in_changes_between_members_as_percent_of_their_mean_size": 5.4}}}]}